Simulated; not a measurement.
{"film": "amorphous In–Ga oxide (In:Ga = 1:1)", "defect": "one added H", "method": "Plane-wave PAW DFT in VASP 6.6.1, with the potentials In_d, Ga_d_GW, Zn, O and H, at 450 eV, in a periodic amorphous cell of about 72 metal atoms, made self-consistent at the one k-point (¼, ¼, ¼). Each run begins with a rough one in PBEsol, which in a charged cell gives a BRMIX warning, as it starts from neutral atoms. Every run is a single point at a structure that r²SCAN relaxed in our DFT code, in a cell that a learned potential had quenched. A defect's structure is a minimum from a search about one site. It needn't be the lowest there, nor its charge the stable one. The cell has one defect for about 100 O, and a uniform background cancels any charge. Its O are matched to the perfect film's by the least movement, which also names any vacant site, and a distance from the defect is from the nearest of that site and its H. r²SCAN and LAK are meta-GGAs, and HSE06 is a screened hybrid. A shift is a core electron's binding energy, as XPS sees it, less its element's mean in the perfect cell. An initial-state shift has no hole, and is that of the depth of r²SCAN's 1s level, for the metals too. A shift with the hole comes from the cost in total energy of taking an electron from one atom's O 1s, In 3d, Ga 2p or Zn 2p shell and out of the cell, while the valence electrons relax, without spin, and the atoms and the other core electrons are held. That cost less the 1s level's depth is set against its mean over eight O, or two atoms of that metal, drawn at random from the perfect cell, and the difference is added to the initial-state shift. A defect's cell is aligned with the perfect one on the levels of the half of the atoms that lie furthest from the defect. The atoms described are any hydroxyl's O, the nearest metal to any H on metal and, where electrons are trapped, the nearby metal or pair of metals whose spheres gain most s electrons in r²SCAN. Beside an H, those must also match the metals that hold the electrons in our DFT code. If that leaves no O or no metal, the most changed one is added, which is that within 4 Å whose 1s level the defect moves most, up or down. In, Ga and Zn count as bonded to O within 2.65, 2.35 and 2.5 Å, and to H within 2.45, 2.2 and 2.25, and H to O within 1.3.", "film's_making": "The film is modelled by 8 cubic, periodic and stoichiometric cells of 180 atoms, with no surface and no hydrogen of their own. A learned potential cooled each from a melt, at 10 K/ps from 1,900 to 700 K, at no pressure. r²SCAN relaxed the cells to zero pressure, though a cube keeps a shear stress of about 1 GPa, and aged them: it put a vacancy (neutral, and +2) or a proton at each O, or a hydride beside each metal atom, relaxed, undid that and relaxed again, and kept any form that was over 0.04 eV lower with no O–O or metal–metal bond. A wider search can still find lower ones. A sputtered or ALD film isn't made so, and its structure may differ.", "known_errors": "An initial-state shift can have the wrong sign beside a defect: in our first 450 or so defects, r²SCAN's hole added 0.4 to 1.0 eV at a hydroxyl, and took 0.3 to 1.0 eV from a metal with trapped electrons, 0.2 ± 0.1 from a hydride's metal and 0.1 ± 0.2 from an O beside a vacancy. Beside a charged defect that was alone, with no free carriers, the shifts would be roughly 0.2 eV higher for each positive charge and lower for each negative one, which can be 100% of them, and that isn't added. The few drawn atoms leave the zero of the shifts with a hole unsure by about 0.04 eV, or 8% of a shift of 0.5 eV. In five defects' cells, a cutoff of 600 eV or four k-points moved r²SCAN's shifts by at most 0.01 eV, or 2% of their mean size. Between gases, such shifts were within about 5% of those of PySCF with all electrons, though each metal had only two or three gases. No larger cell was tried, and no second code has repeated a film.", "lab_check": "Against hydroxyls' measured O 1s shifts in eight crystalline hydroxides and oxyhydroxides, r²SCAN's were 14% (0.16 eV) off on average, mostly too small, which passes our bar of 25%. LAK's and HSE06's were 12% off. In amorphous InGaZnO₄, ZnGa₂O₄ and ZnAl₂O₄, seven separations of O 1s from a metal's line, less the same in that metal's own oxide, were 92% (0.23 eV) off in r²SCAN, which misses that bar, though the sources themselves scatter by 0.1 to 0.3 eV. The shifts of metal–metal bonds in GaSe and InSe had the right sign and were 33% too small, but are too few for a test. No shift at a vacancy or a hydride was checked.", "series": "XPS shifts: added H atoms in amorphous In–Ga oxide (In:Ga = 1:1)", "cell": {"name": "cell 1, site 163", "atoms_with_no_defect": "In36 Ga36 O108", "side_Å": 13.14, "film's_density_g/cm³": 6.02}, "charge": "−1", "hydrogen_is": "a hydroxyl", "atoms_within_4_Å_of_the_defect_or_described_below,_by_their_numbers_in_this_cell,_xyz_in_Å": "H 180: 0.00 0.00 0.00; O 75: -0.77 0.07 0.60; O 153: 1.71 -0.91 -0.35; O 163: 0.72 1.42 -1.52; In 7: -1.29 2.08 1.05; In 30: 0.01 -0.54 2.64; Ga 46: 2.07 -0.11 -2.04; In 3: 2.83 0.54 0.71; In 21: -0.45 -2.42 -1.68; In 2: -1.97 -2.19 0.75; O 96: 0.59 -0.96 -2.89; O 87: 0.17 -2.54 1.94; O 104: -0.28 1.56 2.84; O 121: 2.08 -0.23 2.50; In 6: 1.64 -2.83 0.46; Ga 42: 1.30 3.00 -0.67; In 8: -2.76 0.01 -1.87; O 170: 2.09 2.49 0.93; O 144: -2.67 1.96 -0.78; Ga 53: -0.24 1.86 -3.03; O 136: -0.33 3.62 0.08; O 120: -2.24 -1.28 2.67; O 157: -3.70 -0.41 0.03; O 150: 3.40 1.16 -1.20; O 76: -2.28 -1.87 -2.61; O 167: -1.73 0.92 -3.45", "about_this_form": ["Its H is bonded as at charge +1, and metals nearby trap the two further electrons. Except in Ga-rich films with no In, such forms nearly always lie over their site's form at +1 in HSE06, even with the Fermi level at the conduction edge."], "atoms": [{"line": "O 1s of atom 75", "is": "a hydroxyl's O", "neighbours_(and_how_many_O_each_metal_has)": "In at 2.13 Å (5 O), In at 2.26 Å (6 O), In at 2.56 Å (6 O); H at 0.979 Å", "from_the_defect_Å": 0.98, "in_the_perfect_film": "In at 2.08 Å (5 O), In at 2.14 Å (6 O), In at 2.18 Å (6 O)", "moved_from_there_Å": 0.32, "initial-state_shift_in_r²SCAN_eV": 0.61, "of_which_the_change_from_the_perfect_film_eV": 1.29, "shift_with_the_hole_eV": {"r²SCAN": 1.05, "LAK": 1.19, "HSE06": 1.04}}, {"line": "In 3d of atom 2", "is": "a metal with a share of the trapped electrons", "neighbours": "O at 2.15, 2.23, 2.31, 2.48, 2.56 and 2.58 Å; nearest metal In at 2.87 Å", "from_the_defect_Å": 3.04, "in_the_perfect_film": "O at 2.11, 2.18, 2.19, 2.22, 2.23 and 2.25 Å; nearest metal In at 3.01 Å", "moved_from_there_Å": 0.43, "s_electrons_gained_in_r²SCAN": 0.14, "initial-state_shift_in_r²SCAN_eV": 0.3, "of_which_the_change_from_the_perfect_film_eV": 0.17, "shift_with_the_hole_eV": {"r²SCAN": -0.39, "LAK": -0.36, "HSE06": -0.44}}, {"line": "In 3d of atom 21", "is": "a metal with a share of the trapped electrons", "neighbours": "O at 2.12, 2.16, 2.20 and 2.24 Å; nearest metal In at 2.87 Å", "from_the_defect_Å": 2.98, "in_the_perfect_film": "O at 2.08, 2.09, 2.10, 2.18 and 2.19 Å; nearest metal In at 2.95 Å", "moved_from_there_Å": 0.75, "s_electrons_gained_in_r²SCAN": 0.1, "initial-state_shift_in_r²SCAN_eV": 0.1, "of_which_the_change_from_the_perfect_film_eV": -0.14, "shift_with_the_hole_eV": {"r²SCAN": -0.52, "LAK": -0.55, "HSE06": -0.56}}], "other_atoms_within_4_Å": {"columns": "the atom (and its neighbours), its distance from the defect in Å, its initial-state shift in r²SCAN, and the change in that from the perfect film, in eV", "rows": ["O 153 (In2Ga) 1.97 -0.20 0.24", "O 163 (Ga3) 2.20 0.12 0.18", "In 7 (5 O) 2.67 0.45 0.35", "In 30 (6 O) 2.69 -0.24 -0.01", "Ga 46 (5 O) 2.91 -0.08 0.20", "In 3 (5 O) 2.97 -0.28 0.02", "O 96 (In2Ga) 3.11 -0.13 -0.02", "O 87 (In3Ga) 3.20 -0.42 -0.53", "O 104 (In2Ga) 3.25 -0.23 0.12", "O 121 (In3) 3.26 -0.34 -0.20", "In 6 (5 O) 3.31 -0.20 -0.11", "Ga 42 (4 O) 3.34 0.03 0.10", "In 8 (5 O) 3.34 -0.11 -0.18", "O 170 (In2Ga) 3.38 -0.07 0.04", "O 144 (In3Ga) 3.41 0.61 -0.03", "Ga 53 (4 O) 3.56 0.04 0.05", "O 136 (InGa2) 3.63 0.06 0.12", "O 120 (In4) 3.72 0.14 0.06", "O 157 (In4) 3.72 0.13 0.03", "O 150 (In2Ga) 3.79 -0.46 0.15", "O 76 (In3, was In4) 3.94 -0.50 -1.24", "O 167 (InGa2) 3.97 0.31 -0.10"]}, "initial-state_shifts_in_r²SCAN_of_the_cell's_107_O_other_than_a_hydroxyl's": {"mean_change_from_the_perfect_film_of_the_14_within_4_Å_eV": -0.08, "greatest_eV": {"here": 0.91, "at_the_same_sites_in_the_perfect_film": 0.97}, "number_over_+0.8_eV": {"here": 1, "at_the_same_sites_in_the_perfect_film": 2}}, "rough_addition_to_the_shifts_beside_the_defect_if_it_were_alone,_with_no_background_or_free_carriers,_as_a_point_charge_in_the_film's_calculated_static_permittivity_eV": -0.2, "mean_seconds_for_one_hole_on_16_vCPUs,_with_the_last_two_starting_from_r²SCAN's_orbitals": {"the start in PBEsol": 231, "r²SCAN": 364, "LAK": 476, "HSE06": 2673}, "run_times": ["r²SCAN ground state, with core levels and field gradients, in VASP, 2 runs (180 to 181 atoms): 686 to 832 s each on 16 vCPUs (AMD EPYC).", "single points with a core hole in r²SCAN, then LAK, then HSE06, in VASP, 3 runs (181 atoms): 3,365 to 3,970 s each on 16 vCPUs (AMD EPYC, Intel Xeon).", "LAK ground state, with core levels and field gradients, in VASP (181 atoms): 1,003 s on 16 vCPUs (AMD EPYC).", "HSE06 ground state, with core levels and field gradients, in VASP (181 atoms): 2,872 s on 16 vCPUs (Intel Xeon)."]}